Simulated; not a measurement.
{"formula": "Ba4Pt", "space_group": "P2/m", "property": "electric field gradients and quadrupole couplings", "method": {"name": "r²SCAN+rVV10", "program": "dft", "known_error": "These runs use the DFT code's usual PAW data, as the ground state did."}, "notes": ["The gradients are for atoms at rest. Vzz is the tensor's principal value of largest size. A coupling is the size of eQVzz/h, for the isotope's tabulated quadrupole moment Q (Stone, IAEA, INDC(NDS)-0833, 2021). A site's number counts its element's sites in the structure's order.", "Spin–orbit coupling is left out, which can move the gradients at and beside Pt. In our tests it moved some heavy elements' by next to nothing, and Bi's in Bi₂Se₃ by over half.", "We haven't compared a gradient at Pt with measurement, so the known error doesn't cover it.", "The gradients are those of the magnetic state, whose order, uneven filling of the orbitals or slight distortion can give a site a gradient or an asymmetry that the structure's symmetry forbids. Where it makes a site's atoms differ, the largest is given. An NQR line leaves out the hyperfine field of that order, which would split it.", "The remaining notes are on the crystal's structure and ground state.", "r²SCAN+rVV10 can give a metal moments that are too large, or that the real one lacks, and can choose the wrong order."], "caution": "Some of these results are doubtful; see the notes after them.", "structure": {"cell": {"a": 7.5, "b": 4.677, "c": 7.517, "beta": 96.96}, "sites": [["Ba", "2m", 0.2584, 0, 0.7129], ["Ba", "2n", 0.2209, 0.5, 0.1956], ["Pt", "1a", 0, 0, 0]], "relaxed_in": "r²SCAN+rVV10", "starting_structure": "a calculated one from the Open Quantum Materials Database"}, "values": {"sites": {"Ba1": {"Vzz_1e21_V_per_m2": -3.23, "asymmetry": 0.17, "isotope": "137Ba", "quadrupole_coupling_size_MHz": 18.4, "highest_NQR_line_MHz": 9.25}, "Ba2": {"Vzz_1e21_V_per_m2": 3.16, "asymmetry": 0.93, "isotope": "137Ba", "quadrupole_coupling_size_MHz": 18.0, "highest_NQR_line_MHz": 10.2}, "Pt": {"Vzz_1e21_V_per_m2": -9.4, "asymmetry": 0.07, "Vzz_axis": "at 79° to its shortest bond (to Ba)"}}}, "ground_state": {"method": "r²SCAN+rVV10", "program": "dft", "energy_above_hull_meV_per_atom": 0, "magnetic_order": "ferromagnetic", "kind_of_order_is_decided_in_this_method": false}, "notes_on_the_results": {"notes": ["The gradient at Pt is what is left of large parts that cancel.", "At Ba1 and Ba2, a coarser mesh of k-points may change the gradient by up to a quarter, or by 0.04 × 10²¹ V/m² where it is small.", "Where the asymmetry is near 1, Vzz's sign and axis say little.", "The remaining notes are on the crystal's structure and ground state.", "The magnetic order is undecided, since no order with opposed spins was tried."]}, "run_times": {"this_property": ["r²SCAN+rVV10 single point with electric field gradients (5 atoms, 1,512 k-points, spin-polarised): 2.1 min on 16 vCPUs (Intel Xeon).", "r²SCAN+rVV10 single point with electric field gradients on a coarser k-mesh as a check (5 atoms, 720 k-points, spin-polarised): 66 s on 16 vCPUs (Intel Xeon).", "Together these used 51 vCPU-minutes."]}}